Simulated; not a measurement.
{"series": "Ir(EtCp)(cod)* + H* → Ir(cod)* + EtCpH* (EtCpH is 1-ethylcyclopentadiene, C7H10) (EtCp is ethylcyclopentadienyl, C7H9) (cod is 1,5-cyclooctadiene, C8H12), on the clean faces of conductors", "what_changes": "the face", "about": "These values are gathered from the members' own records, and the series may have further members that aren't given here. A pair of members is compared in the methods that have both. The methods disagree on it if two put it in opposite orders, each by more than any stated margin, and it's otherwise too close to tell if one is within that margin. Signs are counted likewise. A percentage is null where the mean size is within the margin. Agreement between methods doesn't show that they're right.", "quantities": [{"quantity": "the reaction's energy, in eV", "methods_and_checks": ["Plane-wave PAW DFT. rev-vdW-DF2 made the structures and vibrations, from starts that learned potentials proposed, and r²SCAN+rVV10, optB88-vdW and RPBE are single points on those structures. optB88-vdW is close kin to rev-vdW-DF2, so their agreement shows little, and RPBE has no dispersion, so it binds large fragments too weakly. A star marks what is adsorbed. Each fragment is alone in its cell on a clean face, where a film that grows is crowded and rough. Energies are electronic, with no zero-point energy unless they say so. Against 9 binding energies of H, O and small molecules on Ru, Rh and Ir, derived from measurements, the mean absolute error was 0.33 eV (29% of the mean size) in rev-vdW-DF2, 0.49 (43%) in r²SCAN+rVV10, 0.33 (29%) in optB88-vdW and 0.29 (25%) in RPBE. In rev-vdW-DF2, all of them were too strong. RPBE's error is mostly that of NH₃ and two alkanes, which it binds too weakly or not at all. In rev-vdW-DF2, 7 differences between them of over 0.2 eV (0.61 on average) were 25% off, and 100% had the right sign. So rev-vdW-DF2 missed our pass mark (0.2 eV and 25%, with differences under 50% off and 85% right in sign). Trends between faces are barely tested. No measured case had a halogen, a precursor or a large ligand, or was on Mo or a compound. In all 26 whole reactions that were checked against tabulated enthalpies (of metal halides, carbonyls and RuO₄), all four methods put the way from the gaseous precursor to the film too far uphill, by a mean 1.6 to 1.9 eV a molecule (47% to 57% of the mean size). Their spread doesn't show this error, and how it's shared among the steps is unknown."], "members": [{"member": "Ir(100)", "note": "Ir(EtCp)(cod)* is taken as it lands from the gas, with no full bond from its Ir to the slab. A form with one may be much lower, and may be the one in which it lands on another face.", "rev-vdW-DF2": -3.25, "r²SCAN+rVV10": -3.42, "optB88-vdW": -3.25, "RPBE": -2.63}, {"member": "Ir(111)", "note": "Ir(EtCp)(cod)* is taken as it lands from the gas, with no full bond from its Ir to the slab. A form with one may be much lower, and may be the one in which it lands on another face.", "rev-vdW-DF2": -2.45, "r²SCAN+rVV10": -2.71, "optB88-vdW": -2.37, "RPBE": -1.4}, {"member": "Ir(211)", "note": "Ir(EtCp)(cod)* has a ring that lies on the slab, and holds its Ir by only one carbon, so it's well on the way to splitting.", "rev-vdW-DF2": -1.35, "r²SCAN+rVV10": -1.3, "optB88-vdW": -1.52, "RPBE": -2.36}, {"member": "IrAl(110)", "note": "Ir(EtCp)(cod)* is taken as it lands from the gas, with no full bond from its Ir to the slab. A form with one may be much lower, and may be the one in which it lands on another face.", "rev-vdW-DF2": -2.03, "r²SCAN+rVV10": -2.29, "optB88-vdW": -1.85, "RPBE": -1.37}, {"member": "IrSi(011)", "note": "Ir(EtCp)(cod)* is taken as it lands from the gas, with no full bond from its Ir to the slab. A form with one may be much lower, and may be the one in which it lands on another face.", "rev-vdW-DF2": -2.43, "r²SCAN+rVV10": -2.65, "optB88-vdW": -2.26, "RPBE": -2.14}], "agreement": {"margin": 0.05, "all methods but RPBE": {"on_each_member's_sign": {"agree": 5, "disagree": 0}, "on_each_pair's_order": {"agree": 9, "disagree": 0, "too_close_to_tell": 1}}, "all methods": {"on_each_member's_sign": {"agree": 5, "disagree": 0}, "on_each_pair's_order": {"agree": 5, "disagree": 4, "too_close_to_tell": 1}}, "r²SCAN+rVV10 against rev-vdW-DF2": {"on_each_member's_sign": {"agree": 5, "disagree": 0}, "on_each_pair's_order": {"agree": 9, "disagree": 0, "too_close_to_tell": 1}, "mean_difference": -0.172, "mean_absolute_difference_as_percent_of_the_mean_size": 8.3, "mean_absolute_difference_in_changes_between_members_as_percent_of_their_mean_size": 16.8}, "optB88-vdW against rev-vdW-DF2": {"on_each_member's_sign": {"agree": 5, "disagree": 0}, "on_each_pair's_order": {"agree": 9, "disagree": 0, "too_close_to_tell": 1}, "mean_difference": 0.052, "mean_absolute_difference_as_percent_of_the_mean_size": 5.2, "mean_absolute_difference_in_changes_between_members_as_percent_of_their_mean_size": 20.6}, "RPBE against rev-vdW-DF2": {"on_each_member's_sign": {"agree": 5, "disagree": 0}, "on_each_pair's_order": {"agree": 5, "disagree": 3, "too_close_to_tell": 2}, "mean_difference": 0.322, "mean_absolute_difference_as_percent_of_the_mean_size": 31.5, "mean_absolute_difference_in_changes_between_members_as_percent_of_their_mean_size": 106.4}}}, {"quantity": "the barrier, as the rise from the reactants to the highest of them, the top and the products, in eV", "methods_and_checks": ["Plane-wave PAW DFT. rev-vdW-DF2 made the structures and vibrations, from starts that learned potentials proposed, and r²SCAN+rVV10, optB88-vdW and RPBE are single points on those structures. optB88-vdW is close kin to rev-vdW-DF2, so their agreement shows little, and RPBE has no dispersion, so it binds large fragments too weakly. A star marks what is adsorbed. Each fragment is alone in its cell on a clean face, where a film that grows is crowded and rough. Energies are electronic, with no zero-point energy unless they say so. Against 15 barriers of small molecules on Ru, Rh, Ir and NiAl, derived from measurements (three are those of functionals that match molecular beams, one of them RPBE), the mean absolute error was 0.41 eV (46% of the mean size) in rev-vdW-DF2, 0.50 (55%) in r²SCAN+rVV10, 0.35 (39%) in optB88-vdW and 0.16 (18%) in RPBE. On average rev-vdW-DF2 put the 7 from the gas 0.56 eV (77%) too low, the 5 splittings on the surface 0.29 eV (31%) too low and the 3 recombinations 0.28 eV (22%) too high. In rev-vdW-DF2, 29 differences between them of over 0.2 eV (0.87 on average) were 58% off, and 86% had the right sign. So rev-vdW-DF2 missed our pass mark (0.2 eV and 25%, with differences under 50% off and 85% right in sign). RPBE met it. Trends between faces are barely tested. No measured case had a halogen, a precursor or a large ligand, or was on Mo or a silicide. In all 26 whole reactions that were checked against tabulated enthalpies (of metal halides, carbonyls and RuO₄), all four methods put the way from the gaseous precursor to the film too far uphill, by a mean 1.6 to 1.9 eV a molecule (47% to 57% of the mean size). Their spread doesn't show this error, and how it's shared among the steps is unknown."], "members": [{"member": "Ir(100)", "note": "On the lowest proposed path DFT couldn't converge this step's saddle, so the barrier is only an estimate, which may be too high or too low. Ir(EtCp)(cod)* is taken as it lands from the gas, with no full bond from its Ir to the slab. A form with one may be much lower, and may be the one in which it lands on another face. ", "r²SCAN+rVV10": 0.39, "optB88-vdW": 0.45, "RPBE": 0.45}, {"member": "Ir(111)", "note": "On the lowest proposed path DFT couldn't converge this step's saddle, so the barrier is only an estimate, which may be too high or too low. Ir(EtCp)(cod)* is taken as it lands from the gas, with no full bond from its Ir to the slab. A form with one may be much lower, and may be the one in which it lands on another face. ", "r²SCAN+rVV10": 0.79, "optB88-vdW": 0.89, "RPBE": 1.61}, {"member": "Ir(211)", "note": "Ir(EtCp)(cod)* has a ring that lies on the slab, and holds its Ir by only one carbon, so it's well on the way to splitting. ", "rev-vdW-DF2": 1.46, "r²SCAN+rVV10": 1.56, "optB88-vdW": 1.47, "RPBE": 1.43}, {"member": "IrAl(110)", "note": "On the lowest proposed path DFT couldn't converge this step's saddle, so the barrier is only an estimate, which may be too high or too low. Ir(EtCp)(cod)* is taken as it lands from the gas, with no full bond from its Ir to the slab. A form with one may be much lower, and may be the one in which it lands on another face. ", "r²SCAN+rVV10": 1.72, "optB88-vdW": 1.76, "RPBE": 2.1}, {"member": "IrSi(011)", "note": "On the lowest proposed path DFT couldn't converge this step's saddle, so the barrier is only an estimate, which may be too high or too low. Ir(EtCp)(cod)* is taken as it lands from the gas, with no full bond from its Ir to the slab. A form with one may be much lower, and may be the one in which it lands on another face. ", "rev-vdW-DF2": 1.89, "r²SCAN+rVV10": 1.98, "optB88-vdW": 1.97, "RPBE": 1.73}]}]}